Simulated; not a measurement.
{"formula": "C13H13ClO5", "space_group": "C2", "property": "refractive index and optical absorption", "method": {"name": "r²SCAN+rVV10 by independent particles, moved to HSE06's gap, without excitons, local fields, phonons or spin–orbit coupling", "program": "dft", "known_error": "In our tests on three crystals of molecules or rare-gas atoms the refractive index was 6 to 9% too high, partly because their relaxed cells are denser than the measured ones."}, "notes": ["Local fields, which are strong in a molecule or a molecular ion, would lower the index most along its bonds, and can halve the birefringence, though they hardly changed a carbonate's.", "The onsets rest on HSE06's gap, which is too narrow in such crystals, and leave out excitons, which lower a real edge and so take back much of that error, or reverse it. In our two tests, that gap lay 0.3 and 0.4 eV above the measured edge of absorption.", "Coordinates of k are in the reciprocal axes of the conventional cell.", "The remaining notes are on the crystal's structure and ground state.", "In a crystal of molecules, the gap in r²SCAN+rVV10 was typically 35 to 45% narrower than by G₀W₀ in our tests."], "structure": {"cell": {"a": 21.778, "b": 9.103, "c": 6.434, "beta": 107.07}, "sites": [["C", "4c", -0.0005, 0, 0.2462], ["C", "4c", 0.0114, 0.268, 0.7602], ["C", "4c", 0.02, 0.4079, 0.2791], ["C", "4c", 0.0282, 0.1412, 0.2756], ["C", "4c", 0.0669, 0.9857, 0.8129], ["C", "4c", 0.0776, 0.2528, 0.8236], ["C", "4c", 0.0842, 0.4158, 0.3568], ["C", "4c", 0.0961, 0.1558, 0.3419], ["C", "4c", 0.1049, 0.1123, 0.8469], ["C", "4c", 0.1233, 0.5496, 0.4303], ["C", "4c", 0.1749, 0.5758, 0.3187], ["C", "4c", 0.2005, 0.9699, 0.9331], ["C", "4c", 0.2182, 0.7051, 0.4176], ["H", "4c", 0.0079, 0.5083, 0.7453], ["H", "4c", 0.0805, 0.912, 0.3119], ["H", "4c", 0.0872, 0.8766, 0.8338], ["H", "4c", 0.0915, 0.6446, 0.4093], ["H", "4c", 0.1088, 0.3479, 0.8535], ["H", "4c", 0.149, 0.5389, 0.6041], ["H", "4c", 0.1866, 0.9061, 0.0556], ["H", "4c", 0.1887, 0.9085, 0.7805], ["H", "4c", 0.189, 0.8049, 0.3994], ["H", "4c", 0.2031, 0.4763, 0.32], ["H", "4c", 0.2119, 0.1321, 0.343], ["H", "4c", 0.2516, 0.9936, 0.9896], ["H", "4c", 0.2541, 0.721, 0.3305], ["O", "4c", 0.0355, 0.8783, 0.2766], ["O", "4c", 0.1219, 0.2923, 0.3853], ["O", "4c", 0.1354, 0.0534, 0.3667], ["O", "4c", 0.1693, 0.1098, 0.9034], ["O", "4c", 0.2471, 0.6809, 0.6415], ["Cl", "4c", 0.137, 0.6168, 0.0328]], "relaxed_in": "r²SCAN+rVV10", "starting_structure": "a measured one from the Crystallography Open Database"}, "values": {"refractive_index_at_long_wavelengths": 1.78, "electronic_permittivity": 3.16, "refractive_index_at_589_nm": 1.84, "refractive_index_at_589_nm_by_polarisation": {"along c": 1.58, "along b": 1.85, "perpendicular to the bc plane": 2.05}, "birefringence_at_long_wavelengths": 0.391, "birefringence_at_589_nm": 0.473, "abbe_number": 15, "onset_of_direct_absorption_at_1_per_μm_eV": 3.99, "onset_above_band_gap_eV": 0.0, "onset_of_direct_absorption_at_10_per_μm_eV": 3.99, "direct_absorption_at_589_nm_per_μm": 0, "efficiency_of_an_ideal_solar_cell_0.5_μm_thick_by_direct_absorption_percent": 0.0}, "ground_state": {"method": "r²SCAN+rVV10", "program": "dft", "energy_above_hull_meV_per_atom": 221, "magnetic_order": "none"}, "notes_on_the_results": {"notes": ["Every transition is moved up by 0.73 eV, which makes the least direct gap 3.99 eV, as in HSE06. That is also its band gap.", "The transition across r²SCAN+rVV10's least direct gap, at the zone-boundary point k = (1, 0, 0), is weak: its Kane energy 2|p|²/m is 0.72 eV, as a mean over polarisations. That is summed over the 2 transitions within about 0.03 eV of the lowest. The first transition at that point whose mean Kane energy is 1 eV or more lies 0.44 eV higher. But absorption is strong just above that gap, so the transition across the least direct gap doesn't describe the edge.", "Up to 11 eV, the mean ε₂, smoothed by 0.1 eV, has 5 peaks, of which the lowest in energy and the most prominent are 6.9 at 4.5 eV, 0.59 at 6.0 eV, 1.7 at 7.5 eV and 1.0 at 8.1 eV."]}, "run_times": {"this_property": ["HSE06 single point with band energies (64 atoms, 9 k-points, bands at 5 k-points): 47 s on 16 vCPUs (Intel Xeon).", "r²SCAN+rVV10 single point with independent-particle optics (64 atoms, 32 k-points, 253 bands, k·p interpolation between the k-points): 1.9 min on 16 vCPUs (Intel Xeon).", "r²SCAN+rVV10 single point with independent-particle optics (64 atoms, 32 k-points, 1 k-point for the optics, 89 empty bands): 65 s on 16 vCPUs (Intel Xeon).", "Together these used 60 vCPU-minutes."]}}